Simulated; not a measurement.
{"formula": "RbK2IF8", "space_group": "I-4m2", "property": "refractive index and optical absorption", "method": {"name": "r²SCAN by independent particles, moved to HSE06's gap, without excitons, local fields, phonons or spin–orbit coupling", "program": "dft", "known_error": "In our tests on 54 crystals with direct gaps over 1.2 eV, it missed the refractive index measured below the gap by 3% on average, while Abbe numbers were about a quarter too high, and absorption near the edge was often only half the measured."}, "notes": ["The onsets rest on HSE06's gap, which is too narrow in such halides, and leave out excitons, which lower a real edge and so take back part of that error. In our tests on five, that gap lay from 1.5 eV under the measured edge of absorption to 0.3 above it.", "Coordinates of k are in the reciprocal axes of the conventional cell.", "The remaining notes are on the crystal's structure and ground state.", "The gap of a halide in r²SCAN is typically 25 to 35% too narrow, by our tests.", "With spin–orbit coupling a gap in r²SCAN is usually too narrow, so it needn't be nearer the real one than the gap without."], "caution": "Some of these results are doubtful; see the notes after them.", "values": {"refractive_index_at_long_wavelengths": 1.61, "electronic_permittivity": 2.59, "refractive_index_at_589_nm": 1.64, "birefringence_at_long_wavelengths": 0.002, "birefringence_at_589_nm": 0.003, "abbe_number": 28, "onset_of_direct_absorption_at_1_per_μm_eV": 5.61, "onset_above_band_gap_eV": 0.15, "onset_of_direct_absorption_at_10_per_μm_eV": 5.61, "direct_absorption_at_589_nm_per_μm": 0, "efficiency_of_an_ideal_solar_cell_0.5_μm_thick_by_direct_absorption_percent": 0.0}, "structure": {"cell": {"a": 5.91, "c": 11.932}, "sites": [["Rb", "2a", 0, 0, 0], ["K", "2b", 0, 0, 0.5], ["K", "2c", 0, 0.5, 0.25], ["I", "2d", 0, 0.5, 0.75], ["F", "16j", 0.206, 0.2897, 0.6471]], "relaxed_in": "r²SCAN", "starting_structure": "a calculated one from the Alexandria database"}, "ground_state": {"method": "r²SCAN", "program": "dft", "energy_above_hull_meV_per_atom": 41, "magnetic_order": "none"}, "notes_on_the_results": {"notes": ["Every transition is moved up by 0.89 eV, which makes the least direct gap 5.61 eV, as in HSE06. The band gap in HSE06 is 5.46 eV, and without phonons nothing is absorbed between the two.", "The transition across r²SCAN's least direct gap, at the zone-boundary point k = (0, 0, 1), is allowed: its Kane energy 2|p|²/m is 1.66 eV, as a mean over polarisations (0.00 across c and 5.0 along c).", "Up to 13 eV, the mean ε₂, smoothed by 0.1 eV, has peaks of 9.1 at 5.8 eV, 1.9 at 6.8 eV, 1.6 at 7.3 eV and 11 at 8.8 eV.", "Spin–orbit coupling, which is left out, narrows the least direct gap by 0.55 eV, and may move the onsets by as much."]}, "run_times": {"this_property": ["HSE06 single point with band energies (12 atoms, 32 k-points, bands at 4 k-points): 21 s on 16 vCPUs (Intel Xeon).", "r²SCAN single point with independent-particle optics (12 atoms, 75 k-points, 93 bands, k·p interpolation between the k-points): 84 s on 4 vCPUs (Intel Xeon).", "r²SCAN single point with independent-particle optics (12 atoms, 75 k-points, 1 k-point for the optics, 26 empty bands): 18 s on 4 vCPUs (Intel Xeon).", "Together these used 12 vCPU-minutes."]}}